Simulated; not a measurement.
{"formula": "CaAgBr4", "space_group": "P2_1/c", "property": "relaxed structure and formation energy", "method": {"name": "r²SCAN+rVV10", "program": "dft", "known_error": "On layered crystals in our tests, it missed measured formation enthalpies by 0.08 eV per atom and volumes by 1.9% on average. Its competing phases and elements may have used any of our builds. Put on one zero, their energies agreed within 0.13 meV per atom in nine of ten, but about one magnetic run in fifty ended in another state."}, "notes": ["The hull is built from a list of measured and predicted phases of these elements, in the same method. Most of those were relaxed by a learned potential and then loosely by DFT, which in a few left the potential's cell as it was.", "In our tests the cohesive energies of 22 transition metals missed by 0.4 eV per atom on average, and a compound carries its elements' errors in proportion.", "A label such as Br1 counts that element's sites, in the structure's order.", "The formation energy is relative to fcc Ag, fcc Ca and solid Br₂.", "Our list of phases has no other structure of this formula, so none was compared.", "Its gap is called direct or indirect in the zone of the magnetic cell, which is twice as large as the crystal's primitive cell and folds its bands.", "Without a U, the gap in r²SCAN+rVV10 of a compound with moments on an open d shell can be several times too narrow.", "r²SCAN+rVV10 can choose the wrong magnetic order, or give one to a crystal that really has none."], "values": {"formation_energy_eV_per_atom": -1.271, "energy_above_hull_meV_per_atom": 33, "cohesive_energy_eV_per_atom": 3.16, "band_gap_eV": 0.44, "gap_is_direct": false, "least_direct_gap_eV": 0.5, "density_g_per_cm3": 4.36, "volume_Å3_per_atom": 29.69, "magnetic_order": "antiferromagnetic", "kind_of_order_is_decided_in_this_method": true, "net_moment_μB_per_formula_unit": 0.0, "dimensions_of_bonding": 2, "is_polar": false, "nearest_neighbours_Å": {"Ag–Br": 2.6, "Ca–Br": 2.85}, "neighbours": {"Ag": "6 Br (2 at 2.60, 2 at 2.67 and 2 at 3.10 Å) [AgBr₆ octahedron, uneven bonds, angles 86 to 94°]", "Ca": "6 Br (2 at 2.85, 2 at 2.90 and 2 at 2.91 Å) [CaBr₆ octahedron, angles 82 to 98°]", "Br1": "2 Ag at 2.60 and 3.10 Å and 1 Ca at 2.85 Å", "Br2": "1 Ag at 2.67 Å and 2 Ca at 2.90 and 2.91 Å"}, "lowest_mixture_of_other_formulas": [{"formula": "CaBr2", "space_group": "R-3m", "share_of_atoms": 0.5, "formation_energy_eV_per_atom": -2.298, "structure_is_from": "Alexandria"}, {"formula": "Ag3Br4", "space_group": "C2/m", "share_of_atoms": 0.389, "formation_energy_eV_per_atom": -0.397, "structure_is_by_analogy": true}, {"formula": "Br2", "share_of_atoms": 0.111}], "energy_above_that_mixture_meV_per_atom": 33}, "structure": {"cell": {"a": 6.856, "b": 4.182, "c": 12.723, "beta": 102.39}, "sites": [["Ag", "2a", 0, 0, 0], ["Ca", "2d", 0.5, 0, 0.5], ["Br", "4e", 0.1069, 0.0809, 0.3719], ["Br", "4e", 0.3658, 0.4986, 0.626]], "relaxed_in": "r²SCAN+rVV10", "before_relaxation": {"source": "a calculated one from the Alexandria database", "space_group": "P2_1/c", "cell": {"a": 6.967, "b": 4.29, "c": 13.997, "beta": 103.68}, "sites": [["Ag", "2a", 0, 0, 0], ["Ca", "2d", 0.5, 0, 0.5], ["Br", "4e", 0.1055, 0.0936, 0.3809], ["Br", "4e", 0.3704, 0.5005, 0.6143]]}}, "notes_on_the_results": {"notes": ["DFT reaches this structure both by itself and after a learned potential has taken the relaxation's first steps. No distortion of lower symmetry was looked for, except any that an order of spins or orbitals brings, so the crystal may be unstable against one.", "Through its 6 Br, Ag shares edges with 2 Ag and 4 Ca. Through its 6 Br, Ca shares edges with 4 Ag and 2 Ca.", "The strongest bonds, judged by their lengths, form layers, and the shortest contact between those is Br–Br at 3.77 Å.", "The CaBr₂ in the mixture lies 7 meV per atom below a measured form, which is in space group Pnnm (COD 4031227)."]}, "run_times": {"relaxation_and_ground_state": ["The learned potential PET-MAD, first guess at the structure, which DFT may not use (12 atoms): 11 s on 4 vCPUs (AMD EPYC).", "r²SCAN+rVV10 single point, 3 runs (12 atoms): from 18 s (60 k-points, light settings) to 23 s (30 k-points, spin-polarised) on 4 vCPUs (Intel Xeon), summing to 62 s.", "r²SCAN+rVV10 single point, 19 runs (spin-polarised): from 6 s (12 atoms, 60 k-points, light settings) to 35 s (24 atoms, 30 k-points, light settings) on 16 vCPUs (Intel Xeon), summing to 5.3 min.", "r²SCAN+rVV10 relaxation, 6 runs (spin-polarised): from 10 s (12 atoms, 36 k-points, 2 steps) to 36 s (24 atoms, 60 k-points, 3 steps) on 16 vCPUs, summing to 2.3 min.", "r²SCAN+rVV10 single point with band energies, 2 runs (24 atoms, 60 k-points, spin-polarised): 60 s (bands at 29 k-points) and 97 s (bands at 69 k-points) on 16 vCPUs (Intel Xeon).", "Together these used 2.8 vCPU-hours."]}}